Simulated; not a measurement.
{"formula": "ZnMnWO6", "space_group": "P4_2nm", "property": "electric field gradients and quadrupole couplings", "method": {"name": "r²SCAN+U (U = 1.7 eV on Mn and 3 eV on W)", "program": "dft", "known_error": "In our tests on 74 crystals, none a known magnet or with a U, 83 quadrupole couplings lay typically 10% from the measured ones, but small ones can be far off, and in four salts with nearly degenerate d orbitals Fe's Mössbauer splittings were mostly 1.6 to 3 times too large."}, "notes": ["The gradients are for atoms at rest. Vzz is the tensor's principal value of largest size. A coupling is the size of eQVzz/h, for the isotope's tabulated quadrupole moment Q (Stone, IAEA, INDC(NDS)-0833, 2021). A site's number counts its element's sites in the structure's order.", "Spin–orbit coupling is left out, which can move the gradients at and beside W. In our tests it moved some heavy elements' by next to nothing, and Bi's in Bi₂Se₃ by over half.", "We haven't compared a gradient at W with measurement, so the known error doesn't cover it.", "The gradients are those of the magnetic state, whose order, uneven filling of the orbitals or slight distortion can give a site a gradient or an asymmetry that the structure's symmetry forbids. Where it makes a site's atoms differ, the largest is given. An NQR line leaves out the hyperfine field of that order, which would split it.", "The remaining notes are on the crystal's structure and ground state.", "In our tests on oxides, the gap in r²SCAN with a U missed measured ones by 0.5 eV on average, and was about as often too wide as too narrow.", "r²SCAN+U can choose the wrong magnetic order, or give one to a crystal that really has none."], "caution": "Some of these results are doubtful; see the notes after them.", "structure": {"cell": {"a": 4.592, "c": 8.86}, "sites": [["Zn", "2a", 0, 0, 0], ["Mn", "2a", 0, 0, 0.3295], ["W", "2a", 0, 0, 0.6675], ["O", "4c", 0.1846, 0.1846, 0.4955], ["O", "4c", 0.2036, 0.2036, 0.1749], ["O", "4c", 0.2096, 0.2096, 0.8156]], "relaxed_in": "r²SCAN+U (U = 1.7 eV on Mn and 3 eV on W)", "starting_structure": "a calculated one from the Alexandria database"}, "values": {"sites": {"Zn": {"Vzz_1e21_V_per_m2": 1.11, "asymmetry": 0.57, "isotope": "67Zn", "quadrupole_coupling_size_MHz": 3.26, "highest_NQR_line_MHz": 0.926}, "Mn": {"Vzz_1e21_V_per_m2": -0.46, "asymmetry": 0.36, "Vzz_axis": "along c", "isotope": "55Mn", "quadrupole_coupling_size_MHz": 3.67, "highest_NQR_line_MHz": 1.08}, "W": {"Vzz_1e21_V_per_m2": 3.77, "asymmetry": 0.05}, "O1": {"Vzz_1e21_V_per_m2": 5.82, "asymmetry": 0.99, "isotope": "17O", "quadrupole_coupling_size_MHz": 3.6, "highest_NQR_line_MHz": 0.954}, "O2": {"Vzz_1e21_V_per_m2": -6.57, "asymmetry": 0.83, "isotope": "17O", "quadrupole_coupling_size_MHz": 4.07, "highest_NQR_line_MHz": 1.11}, "O3": {"Vzz_1e21_V_per_m2": -6.73, "asymmetry": 0.92, "isotope": "17O", "quadrupole_coupling_size_MHz": 4.16, "highest_NQR_line_MHz": 1.12}}}, "ground_state": {"method": "r²SCAN+U", "program": "dft", "energy_above_hull_meV_per_atom": 59, "magnetic_order": "antiferromagnetic"}, "notes_on_the_results": {"notes": ["By Löwdin's projections, Mn's d orbitals hold 4.93 electrons, and dxy + dx²−y² − (dxz + dyz)/2 − dz² is +0.01, with z along the axis of Vzz. These counts move charge from anions to cations, so they compare only between sites with like neighbours, and to about 0.03 electron. A positive imbalance makes Vzz more positive, but uneven p orbitals, which aren't counted, often outweigh it.", "Where the asymmetry is near 1, Vzz's sign and axis say little."]}, "run_times": {"this_property": ["r²SCAN+U single point with electric field gradients (36 atoms, 128 k-points, spin-polarised): 30 s on 16 vCPUs (AMD EPYC).", "r²SCAN+U single point (36 atoms, 128 k-points, spin-polarised): 49 s on 16 vCPUs (AMD EPYC).", "Together these used 21 vCPU-minutes."]}}